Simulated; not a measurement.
{"kind": "a ferroelectric domain wall's energy and its barrier to moving", "material": "HfO₂", "phase": "the polar orthorhombic phase (Pca2₁), with its long axis a, its polar and spacer layers of oxygen stacked along b, and its polar axis c. Its non-polar parent is taken as the cubic fluorite", "condition": "a bulk crystal strained across its polar axis, by 0% along a and −1.5% along b, with c relaxed, as in a film", "wall": "180° wall on (100), with the tetragonal pattern kept and the polar layers shifted by half a cell", "domains": "B is A under the operation (a,−b,−c) about a cation's site of the cubic fluorite. The tetragonal pattern is the oxygen columns' alternating shift along a.", "route": "As the wall moves, each oxygen stays within its own tetrahedron of cations.", "method": "Plane-wave PAW DFT at 0 K, with no applied field and no zero-point energy, in our DFT code, whose builds are named with the runs below. The main method is r²SCAN+rVV10, on whose forces the structures were relaxed. The periodic cell has 120 sites and two walls, and is 52 Å long. Its first two vectors are the single domain's, and its third was free, under that domain's own stress, so that the energies are enthalpies. The two domains were joined at a plane and relaxed, from 1 start. The learned potential PET-MAD then relaxed 15 shaken or shifted copies of one wall, and DFT tried 1 of the other forms that it found. The step is a climbing elastic band of 11 images, on which one wall moves by 2.62 Å to its next like place, everywhere at once. PET-MAD relaxed 4 starting paths, and DFT 1 of them, with steps that the potential proposed. For those starts and steps, a rough term for long-range electric fields was added to the potential. All that was done again in r²SCAN and PBEsol, each from its own relaxed crystal. The values in LDA and HSE06 are single points on the main method's structures, stretched to each one's own lattice, which tend to agree better than separate relaxations would. Our DFT code's energies are on a 4×4×1 k-mesh through Γ, where the relaxations had it shifted, at a cutoff of 540 eV (510 in HSE06). Its search for lower electronic states was on for each of those points, which were closed shells, without spin. A real wall moves far more easily, by small nuclei and with the help of heat.", "numerical_checks": "In a few early wurtzites and PbTiO₃, VASP's wall energies and barriers on the same structures lay within 3% of these. In 19 walls a search three times as wide changed no energy by over 0.1%, and lowered no barrier by over 3.4 mJ/m² (7%). In short cells of 17 wurtzites and PbTiO₃ the RPA's wall energies lay 3 to 14% over r²SCAN's, and its barriers within 9%. In AgI, CuI and CuBr its energies were 25 to 290% higher, and its barriers up to 41%. In nine fluorites its energies lay within 3%, but for the Pbca wall's, which were about 10 mJ/m² (35 to 71%) lower, and its barriers were up to 54% higher. In longer cells GaN's values moved by under 1%, and the energy and barrier of PbTiO₃'s 90° wall by 1.5 and 11%.", "series": ["The 180° wall on (100), with the tetragonal pattern kept and the polar layers shifted by half a cell, moving so that each oxygen stays within its own tetrahedron of cations, in bulk HfO₂ that is strained across its polar axis, changing the strain along b"], "lab_check": "No measured wall energy, barrier or binding energy was found for HfO₂ or ZrO₂, so these values are unchecked. Of the first twelve 180° walls calculated in Hf₀.₅Zr₀.₅O₂, the main method's lowest is the one that is locally Pbca, which is the one that has been imaged (PMC8814215). That is a weak test, since earlier calculations agree. A preprint's line scans find more La at two of HfO₂'s walls than in the domains (arXiv:2603.15041), and our mark, set beforehand, was that La paired with a vacancy binds by over 0.05 eV at more than half of the walls. It does so at four of the six that were calculated, one of them by only 0.07 eV, and the other two give no binding, since the vacancy hops. That too is weak, as it tests only a sign, and our rule for telling a hop was settled after those runs.", "doubts": ["Some of these results are doubtful; see the notes after them."], "wall_energy_mJ_per_m2": {"r²SCAN+rVV10": 525.0, "r²SCAN": 458.2, "PBEsol": 482.8, "LDA": 558.2, "HSE06": 436.3}, "barrier_to_one_step_mJ_per_m2": {"r²SCAN+rVV10": 6.2, "r²SCAN": 4.6, "PBEsol": 9.3, "LDA": 11.6}, "frame": "The wall lies in the xy plane, with the domain A above it and B below, and a step moves it upwards, so that B grows. From the non-polar parent, A's cations are shifted against its anions towards +x, and B's towards −x, and at a 90° wall both towards +z as well. A row is a line of atoms along x.", "in_r²SCAN+rVV10": {"single_domain": {"lattice_Å": {"a": 5.231, "b": 4.942, "c": 5.069}, "tensile_stress_GPa": {"a": -1.9, "b": -5.6, "c": 0.0}, "change_of_polarisation_as_the_wall_passes_by_Berry_phases_µC_per_cm2": 113.0}, "expansion_across_the_wall_pm": 13, "offset_of_A's_cation_lattice_from_B's_along_x_and_y_pm": [-21, 0], "rows_across_the_wall": {"columns": "element, height above the wall (Å), shift along x (Å) from the middle of its four cations in the cubic parent", "rows": ["O -6.5 0.002", "O -6.5 0.556", "O -3.9 0.014", "O -3.9 0.507", "O -1.3 -0.044", "O -1.3 0.416", "O 1.3 -0.416", "O 1.3 0.044", "O 3.9 -0.507", "O 3.9 -0.014", "O 6.5 -0.556", "O 6.5 -0.002"]}, "bonds_and_charges": {"about": "An ion's neighbours are the counter-ions within 1.27 times the mean of its three shortest bonds.", "in_a_domain": {"Hf": {"ions_by_number_of_neighbours": {"7": 4}, "shortest_mean_longest_bond_Å": [2.017, 2.137, 2.214], "least_and_most_Bader_charge": [2.73, 2.73]}, "O": {"least_and_most_Bader_charge": [-1.37, -1.36]}}, "within_2.9_Å_of_the_wall": {"Hf": {"ions_by_number_of_neighbours": {"7": 6}, "shortest_mean_longest_bond_Å": [2.011, 2.147, 2.515], "least_and_most_Bader_charge": [2.72, 2.74]}, "O": {"least_and_most_Bader_charge": [-1.39, -1.34]}}, "the_same_at_the_top_of_the_step": {"O": {"least_and_most_Bader_charge": [-1.39, -1.34]}, "Hf": {"ions_by_number_of_neighbours": {"6": 1, "7": 3}, "shortest_mean_longest_bond_Å": [2.018, 2.131, 2.438], "least_and_most_Bader_charge": [2.72, 2.74]}}}, "step": {"wall's_area_in_the_cell_Å2": 25.1, "images'_energies_meV": [0, 1, 4, 6, 9, 10, 7, 9, 8, 7, 5, 1, 0], "share_of_the_step's_dipole_by_formal_charges": [0.0, 0.06, 0.12, 0.2, 0.29, 0.39, 0.56, 0.68, 0.73, 0.79, 0.85, 0.92, 1.0], "furthest_move": "O, by 0.58 Å", "order": "The cell's 2 moving rows go together.", "field_that_would_tilt_every_image_below_the_start_to_first_order_MV_per_cm": 0.7}}, "in_r²SCAN": {"lattice_Å": {"a": 5.246, "b": 4.955, "c": 5.084}, "tensile_stress_GPa": {"a": -1.8, "b": -5.6, "c": 0.0}, "change_of_polarisation_as_the_wall_passes_by_Berry_phases_µC_per_cm2": 109.1}, "in_PBEsol": {"lattice_Å": {"a": 5.228, "b": 4.942, "c": 5.068}, "tensile_stress_GPa": {"a": -1.8, "b": -5.3, "c": 0.0}, "change_of_polarisation_as_the_wall_passes_by_Berry_phases_µC_per_cm2": 113.5}, "band_edges": {"about": "On the k-mesh, with the potentials lined up in the middles of the domains.", "r²SCAN+rVV10": {"gap_of_a_single_domain_eV": 4.993, "gap_of_the_cell_with_walls_eV": 4.966, "shifts_of_its_valence_and_conduction_edges_eV": [0.03, 0.0]}, "HSE06": {"gap_of_a_single_domain_eV": 6.124, "gap_of_the_cell_with_walls_eV": 6.116, "shifts_of_its_valence_and_conduction_edges_eV": [0.02, 0.02]}}, "structure_in_r²SCAN+rVV10": {"about": "The atoms within 5.5 Å of the plane where the domains were joined, in Å.", "cell": [[5.069, 0.0, 0.0], [0.0, 4.942, 0.0], [-0.001, 0.0, 52.582]], "atoms": ["Hf 0.094 0.082 -5.120", "Hf 2.642 2.384 -5.458", "O 1.885 4.023 -4.568", "O 4.385 4.027 -3.423", "O 1.376 1.415 -3.811", "O 3.908 1.432 -4.108", "Hf 0.065 2.384 -2.493", "Hf 2.641 0.069 -2.822", "O 1.745 3.494 -1.848", "O 4.243 3.477 -0.914", "O 1.246 1.144 -1.027", "O 3.820 1.126 -1.533", "Hf -0.078 0.069 0.150", "Hf 2.611 2.541 -0.150", "O 1.287 3.616 1.027", "O 3.783 3.597 1.533", "O 0.789 1.023 1.847", "O 3.360 1.006 0.914", "Hf -0.108 2.540 2.822", "Hf 2.468 -0.087 2.493", "O 1.157 3.886 3.811", "O 3.694 3.903 4.108", "O 0.648 1.551 4.568", "O 3.217 1.556 3.423", "Hf -0.109 -0.087 5.458", "Hf 2.439 2.553 5.120"]}, "notes_on_the_results": {"doubts": ["The functionals' separate relaxations may have ended in unlike forms of the wall, so part of their spread may come from the search.", "So flat a band is near the limit of its relaxation. "]}, "run_times": ["r²SCAN+rVV10 relaxation of the unit cell in our DFT code, with starts or steps proposed by the learned potential PET-MAD, and its Berry phases, 2 runs (12 atoms): 73 to 414 s each on 8 vCPUs (AMD EPYC, Intel Xeon).", "r²SCAN+rVV10 relaxations and elastic bands of a clean wall in our DFT code, with starts or steps proposed by the learned potential PET-MAD and a rough term for long-range fields (120 atoms): 2,181 s on 16 vCPUs (AMD EPYC).", "r²SCAN+rVV10 elastic band in our DFT code, repeated with more images, with starts or steps proposed by the learned potential PET-MAD (120 atoms): 2,586 s on 16 vCPUs (AMD EPYC).", "r²SCAN+rVV10 single points in our DFT code, with a search for lower electronic states (120 atoms): 827 s on 16 vCPUs (AMD EPYC).", "LDA relaxation of the unit cell in our DFT code, with starts or steps proposed by the learned potential PET-MAD, and its Berry phases, 2 runs (12 atoms): 55 to 126 s each on 8 vCPUs (AMD EPYC).", "LDA single points in our DFT code, with a search for lower electronic states (120 atoms): 221 s on 16 vCPUs (AMD EPYC).", "HSE06 relaxation of the unit cell in our DFT code, with starts or steps proposed by the learned potential PET-MAD, 2 runs (12 atoms): 63 to 87 s each on 8 vCPUs (AMD EPYC, Intel Xeon).", "HSE06 single points in our DFT code, with a search for lower electronic states (120 atoms): 8,641 s on 32 vCPUs (Intel Xeon).", "r²SCAN relaxation of the unit cell in our DFT code, with starts or steps proposed by the learned potential PET-MAD, and its Berry phases, 2 runs (12 atoms): 61 to 381 s each on 8 vCPUs (AMD EPYC, Intel Xeon).", "r²SCAN relaxations and elastic bands of a clean wall in our DFT code, with starts or steps proposed by the learned potential PET-MAD and a rough term for long-range fields (120 atoms): 7,454 s on 16 vCPUs (Intel Xeon).", "r²SCAN single points in our DFT code, with a search for lower electronic states (120 atoms): 1,101 s on 16 vCPUs (Intel Xeon).", "PBEsol relaxation of the unit cell in our DFT code, with starts or steps proposed by the learned potential PET-MAD, and its Berry phases, 2 runs (12 atoms): 63 to 72 s each on 8 vCPUs (AMD EPYC).", "PBEsol relaxations and elastic bands of a clean wall in our DFT code, with starts or steps proposed by the learned potential PET-MAD and a rough term for long-range fields (120 atoms): 2,723 s on 16 vCPUs (AMD EPYC).", "PBEsol single points in our DFT code, with a search for lower electronic states (120 atoms): 532 s on 16 vCPUs (Intel Xeon)."]}